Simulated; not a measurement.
{"formula": "Fe3IrP8", "space_group": "P2/m", "property": "Mössbauer parameters", "of": {"nucleus": "193Ir"}, "method": {"name": "r²SCAN", "program": "dft", "known_error": "These runs use the DFT code's usual PAW data, as the ground state did."}, "notes": ["The hyperfine field rests on the calculated magnetic order, leaves out its orbital and dipolar parts, which can be as large, and isn't given as a value. It has hardly been tested at this nucleus, and may be several times off.", "Spin–orbit coupling is left out, which can move the gradients at and beside Ir. In our tests it moved some heavy elements' by next to nothing, and Bi's in Bi₂Se₃ by over half.", "The gradients are those of the magnetic state, whose order, uneven filling of the orbitals or slight distortion can give a site a gradient or an asymmetry that the structure's symmetry forbids.", "Where the asymmetry is near 1, the signs and Vzz's axis say little.", "The remaining notes are on the crystal's structure and ground state.", "r²SCAN puts the magnetic metals Cr, Fe and Co too low in energy beside many of their compounds, so one that has been made can seem unstable, most of all where that element is among its competing phases.", "r²SCAN can give a metal moments that are too large, or that the real one lacks, and can choose the wrong order."], "caution": "The crystal's structure or ground state is in some doubt; see the notes after the results.", "structure": {"cell": {"a": 4.956, "b": 2.823, "c": 11.377, "beta": 89.99}, "sites": [["Fe", "1a", 0, 0, 0], ["Fe", "2n", 0.4972, 0.5, 0.7525], ["Ir", "1c", 0, 0, 0.5], ["P", "2m", 0.174, 0, 0.6955], ["P", "2m", 0.1777, 0, 0.1818], ["P", "2n", 0.3264, 0.5, 0.936], ["P", "2n", 0.3487, 0.5, 0.4279]], "relaxed_in": "r²SCAN", "starting_structure": "a calculated one, made by putting other elements into a structure from the Materials Project or the Crystallography Open Database and relaxing it with the learned potential PET-OMat"}, "values": {"sites": {"Ir": {"isomer_shift_mm_per_s": 0.12, "quadrupole_splitting_mm_per_s": 6.55, "Vzz_1e21_V_per_m2": 38.3, "asymmetry": 0.84, "Vzz_axis": "along b", "contact_hyperfine_field_T": null}}}, "ground_state": {"method": "r²SCAN", "program": "dft", "energy_above_hull_meV_per_atom": 62, "magnetic_order": "ferromagnetic", "kind_of_order_is_decided_in_this_method": false}, "notes_on_the_results": {"notes": ["The parameters are for atoms at rest. Velocities are for the γ ray of 73 keV. The splitting has the sign of eQVzz, for the ground level's tabulated quadrupole moment Q of +751 mb (Stone, IAEA, INDC(NDS)-0833, 2021).", "At Ir the calculation gives a contact hyperfine field of −6.5 T, counted as positive along the crystal's net spin moment.", "By Löwdin's projections in the DFT code, Ir's d orbitals hold 7.93 electrons, and dxy + dx²−y² − (dxz + dyz)/2 − dz² is +0.15, with z along the axis of Vzz. These counts move charge from anions to cations, so they compare only between sites with like neighbours, and to about 0.03 electron. A positive imbalance makes Vzz more positive, but uneven p orbitals, which aren't counted, often outweigh it.", "The isomer shift is against Ir metal, from the density at the nucleus by a straight line that is fitted to the measured shifts of 7 sites. So few sites make the known error itself unsure, and five of them are complex ions, which we calculated in salts of our own choice.", "The remaining notes are on the crystal's structure and ground state.", "The magnetic order is undecided, since the lowest states are too close to rank with confidence."]}, "run_times": {"this_property": ["r²SCAN single point with electric field gradients (12 atoms, 1,152 k-points, spin-polarised): 52 s on 16 vCPUs (Intel Xeon).", "r²SCAN single point with electric field gradients on a coarser k-mesh as a check (12 atoms, 504 k-points, spin-polarised): 81 s on 4 vCPUs (Intel Xeon).", "r²SCAN single point (12 atoms, 640 k-points, spin-polarised): 45 s on 16 vCPUs (AMD EPYC).", "Together these used 31 vCPU-minutes."]}}